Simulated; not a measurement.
{"material": "amorphous Si₇₉Al₂₁ oxynitride with 35% N", "family": "silicate, aluminate and oxynitride glasses", "design": {"Al": 21, "Mg": 0, "Sr": 0, "La": 0, "Y": 0, "Sc": 0, "Ta": 0, "Ti": 0, "nitrogen": 35}, "nominal_atomic_percent": {"Si": 30.24, "Al": 8.04, "O": 40.12, "N": 21.6}, "method": "A learned potential (a NEP fitted to r²SCAN) cooled 16 melts of about 398 atoms from 4095 K at 7 K/ps in LAMMPS. Anions were kept from pairing in the melts, and any percentage of N in the name is of the anions. The densities and neighbours are the potential's, at 300 K, over the 16 that stayed amorphous. The mean coordination counts the anions around a cation, which lie within 2.4 Å of Al and 2.1 Å of Si, or 0.1 Å more for nitrogen. The neighbours are counted in the same way. The rest are means over small cells, which the potential quenched faster. r²SCAN in the DFT code relaxed the atoms without spin, in a cell whose volume the potential had set, and HSE06 was run on the result. A gap lies between a cell's highest filled and lowest empty levels at Γ, so tail and defect states count. The formation energy is from the elements' crystals and O₂ and N₂ molecules, with no correction. The quench is many orders of magnitude faster than any real melt's, and the glass has no hydrogen or pores, so a deposited film may be denser or lighter. This composition may crystallise, unmix or lose nitrogen when it is really melted.", "check_against_measurements": {"summary": "This method's density was compared with 56 measurements on bulk silicate, aluminate and oxynitride glasses, of which 23 were new after the potential's last refit. It was 4% low on average and 11% low at worst, in the only glass with Ta, and a change between two glasses was off by 3.7% (root mean square). Only one glass had Ti, and every one with nitrogen also had Mg, Sr, Sc, Y or La. The number density is the same quantity over the known mean mass, so it has the same errors. No deposited film was compared, and nor was any gap, formation energy or coordination number.", "properties": {"density": {"bar": "met", "least_change_taken_as_resolved": "8%"}, "number density": {"bar": "met", "least_change_taken_as_resolved": "8%"}}}, "density_g_per_cm3": {"mean": 2.672, "standard_error": 0.01}, "atoms_per_nm3": {"mean": 80.018, "standard_error": 0.288}, "mean_coordination": {"mean": 4.029, "standard_error": 0.004}, "formation_energy_ev_per_atom": {"mean": -2.195, "standard_error": 0.014}, "r2scan_gap_ev": {"mean": 3.571, "standard_error": 0.163}, "hse06_gap_ev": {"mean": 4.512, "standard_error": 0.175}, "each_glass_density_g_per_cm3": [2.641, 2.724, 2.627, 2.699, 2.675, 2.71, 2.694, 2.603, 2.67, 2.625, 2.741, 2.678, 2.656, 2.647, 2.652, 2.703], "neighbours": {"Al": {"O": {"number": 2.652, "distance_angstrom": 1.823}, "N": {"number": 1.494, "distance_angstrom": 1.895}}, "Si": {"O": {"number": 2.212, "distance_angstrom": 1.643}, "N": {"number": 1.785, "distance_angstrom": 1.733}}}, "small_cells": {"asked": 6, "relaxed": 6, "with_hse06": 6, "whose_relaxation_ended_early": 0, "with_crystalline_order": 0}, "run_times": ["a learned potential's quench at 7 K/ps in LAMMPS, 4 melts to a run, 4 runs (397 to 400 atoms): 3,729 to 4,117 s each on 4 vCPUs (Intel Xeon).", "a learned potential's quench of 6 small cells in LAMMPS (81 atoms): 220 s on 4 vCPUs (Intel Xeon).", "r²SCAN relaxation, 6 runs (81 atoms): 16 to 30 s each on 16 vCPUs (AMD EPYC).", "r²SCAN single point, 6 runs (81 atoms): 6 to 14 s each on 16 vCPUs (AMD EPYC, Intel Xeon).", "HSE06 single point, 6 runs (81 atoms): 16 to 32 s each on 16 vCPUs (AMD EPYC, Intel Xeon)."]}